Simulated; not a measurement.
{"formula": "ZrNi2Ir", "space_group": "P4/mmm", "property": "magnetic ground state among collinear orders", "method": {"name": "r²SCAN", "program": "dft", "known_error": "On metals of V to Ni other than oxides and halides in our tests, it told rightly whether a magnet has a net moment or is an antiferromagnet in 82 of 96, made strong magnets' net moments 14% too large on average, and gave moments to 13 of 22 that have no magnetic order. Its competing phases and elements may have used any of our builds. Put on one zero, their energies agreed within 0.13 meV per atom in nine of ten, but about one magnetic run in fifty ended in another state."}, "notes": ["The moments are spins alone, and a site's is that within a sphere whose radius is about 0.4 of its atom's shortest bond.", "The values with spin–orbit coupling rest on a further run, with no atom moved and the spins started along c. All the others leave it out.", "Moments that are too large can reverse the polarisation's sign, as they do in iron.", "In our tests r²SCAN made most magnetic metals' net moments too large, a few by over half. A weak moment can be several times too large, and even a large one may not be real."], "caution": "Some of these results are doubtful; see the notes after them.", "values": {"magnetic_order": "ferromagnetic", "kind_of_order_is_decided_in_this_method": true, "net_moment_μB_per_formula_unit": 0.44, "magnetisation_T": 0.093, "site_moments_μB": {"Zr": -0.05, "Ni": 0.25, "Ir": 0.08}, "spin_polarisation_at_fermi_level_percent": -55, "with_spin_orbit": {"sizes_of_spin_moments_μB": {"Ni": 0.24}, "net_spin_moment_μB_per_formula_unit": 0.42}, "without_it_on_the_same_k_points": {"sizes_of_spin_moments_μB": {"Ni": 0.25}, "net_spin_moment_μB_per_formula_unit": 0.45}, "list_of_orders": [{"order": "parallel spins", "energy_meV_per_magnetic_atom": 0}, {"order": "no moments", "energy_meV_per_magnetic_atom": 3.5}]}, "structure": {"cell": {"a": 3.808, "c": 3.814}, "sites": [["Zr", "1a", 0, 0, 0], ["Ni", "2e", 0, 0.5, 0.5], ["Ir", "1c", 0.5, 0.5, 0]], "relaxed_in": "r²SCAN", "starting_structure": "a calculated one from the Alexandria database"}, "ground_state": {"method": "r²SCAN", "program": "dft", "energy_above_hull_meV_per_atom": 4}, "notes_on_the_results": {"notes": ["By their coarse meshes of k-points, the list's energies can be several meV off.", "The polarisation is averaged over about 0.1 eV, and is negative since it favours the minority spin.", "DFT often gives a metal weak moments that the real one lacks, so this one's may not be real.", "This is the lowest state found from seven collinear starts. The list's distances and energies, per Ni, are from rougher runs with fewer k-points, on the structure relaxed from parallel spins. With the two compared states relaxed and with the full k-points, the best other state lies 4.4 meV per Ni higher."]}}